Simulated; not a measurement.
{"formula": "Cs2LiGaCl6", "space_group": "P-3m1", "property": "band gap", "method": {"name": "HSE06, without phonons or spin–orbit coupling, but for the values that name the coupling", "program": "dft"}, "values": {"band_gap_eV": 4.91, "gap_type": "direct", "valence_top_at": "Γ", "conduction_bottom_at": "Γ", "least_direct_gap_eV": 4.91, "band_gap_with_spin_orbit_eV": 4.9}, "structure": {"cell": {"a": 7.129, "c": 5.995}, "sites": [["Cs", "2d", "1/3", "2/3", 0.2432], ["Li", "1a", 0, 0, 0], ["Ga", "1b", 0, 0, 0.5], ["Cl", "6i", 0.1561, 0.8439, 0.7323]], "relaxed_in": "r²SCAN+rVV10", "starting_structure": "a calculated one from the Alexandria database"}, "ground_state": {"method": "r²SCAN+rVV10", "program": "dft", "energy_above_hull_meV_per_atom": 0, "band_gap_eV": 4.0, "magnetic_order": "none"}, "notes_on_the_results": {"notes": ["The gap with spin–orbit coupling is HSE06's, less the 0.01 eV that the coupling takes from the gap in r²SCAN on this structure."], "on_the_method": {"known_error": "In our tests on ten ionic halides to which it gave 4 to 6 eV, HSE06 was 1.1 to 2.6 eV narrower than the measured band gap."}}, "run_times": {"this_property": ["HSE06 single point with band energies (10 atoms, 36 k-points, bands at 3 k-points): 14 s on 16 vCPUs (Intel Xeon).", "r²SCAN single point, 2 runs (10 atoms): 6 s (189 k-points) and 9 s (48 k-points) on 4 vCPUs (Intel Xeon).", "r²SCAN single point with band energies, 2 runs (10 atoms, 48 k-points): 10 s (bands at 54 k-points) and 12 s (bands at 13 k-points) on 4 vCPUs (Intel Xeon).", "r²SCAN+SOC single point with band energies (10 atoms, 48 k-points, with a search for the band edges over many further k-points): 10 s on 16 vCPUs (Intel Xeon).", "Together these used 8.9 vCPU-minutes.", "Of these, the runs added for a study of the band edges with spin–orbit coupling (methods run: r²SCAN, r²SCAN+SOC) used 5.1 vCPU-minutes.", "A calculation may also rest on runs that weren't added for it."]}}